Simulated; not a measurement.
{"formula": "Ce2SeBr2", "space_group": "R-3m", "property": "a calculation that gave no result", "of": {"calculation": "magnetocrystalline anisotropy", "settings": {"functional": "r2SCAN", "self-consistent": false}}, "method": {"name": "magnetocrystalline anisotropy, for the crystal as relaxed in r²SCAN+rVV10", "program": "dft"}, "notes": ["The remaining notes are on the crystal's structure and ground state.", "r²SCAN leaves the 4f electron of trivalent Ce at the Fermi level, which can make an insulator a metal. A partly filled 4f shell has several states in r²SCAN, and a calculation can end in one that is up to 0.1 eV per atom above the lowest.", "Without a U, r²SCAN+rVV10 can turn an insulating oxide or halide with moments into a metal.", "r²SCAN+rVV10 can give a metal moments that are too large, or that the real one lacks, and can choose the wrong order."], "caution": "The crystal's structure or ground state is in some doubt; see the notes after the results.", "structure": {"cell": {"a": 4.21, "c": 30.079}, "sites": [["Ce", "6c", 0, 0, 0.3887], ["Se", "3a", 0, 0, 0], ["Br", "6c", 0, 0, 0.2168]], "relaxed_in": "r²SCAN+rVV10", "starting_structure": "a calculated one from the Alexandria database"}, "ground_state": {"method": "r²SCAN+rVV10", "program": "dft", "energy_above_hull_meV_per_atom": 0, "magnetic_order": "ferromagnetic", "kind_of_order_is_decided_in_this_method": false}, "notes_on_the_results": {"notes": ["The anisotropy is not settled, since the spins' response to spin–orbit coupling could not be solved.", "The remaining notes are on the crystal's structure and ground state.", "A distortion to a lower symmetry strains the crystal by up to 0.8%, which is averaged out in the structure that is given."]}, "run_times": {"this_calculation": ["r²SCAN single point with force-theorem magnetic anisotropy, stopped by an error (5 atoms, 300 k-points, spin-polarised): 3.3 min on 16 vCPUs (Intel Xeon)."]}}